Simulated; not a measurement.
{"formula": "KLiCoCl4", "space_group": "P2_1/m", "property": "band gap", "method": {"name": "HSE06, without phonons or spin–orbit coupling", "program": "dft", "known_error": "In our tests on 44 magnetic insulators of 3d metals, HSE06 missed the measured gap, mostly an edge of absorption, by 0.7 eV on average, and was usually too wide."}, "notes": ["Excitations within a partly filled d shell can absorb light far below this gap.", "Coordinates of k are in the reciprocal axes of the conventional cell.", "The remaining notes are on the crystal's structure and ground state.", "r²SCAN+U+rVV10 can choose the wrong magnetic order, or give one to a crystal that really has none."], "values": {"band_gap_eV": 4.58, "gap_type": "indirect", "valence_top_at": "zone-boundary point k = (0, 0, 0.5)", "conduction_bottom_at": "zone-boundary point k = (0.5, 0, −0.5)", "least_direct_gap_eV": 4.63, "least_direct_gap_at": "zone-boundary point k = (0, 0, 0.5)", "sizes_of_the_largest_moments_within_atomic_spheres_μB": {"Co": 2.59}}, "structure": {"cell": {"a": 6.138, "b": 6.948, "c": 8.204, "beta": 104.01}, "sites": [["K", "2e", 0.227, 0.25, 0.0744], ["Li", "2e", 0.288, 0.25, 0.6428], ["Co", "2e", 0.7959, 0.25, 0.6672], ["Cl", "2e", 0.5032, 0.25, 0.4392], ["Cl", "2e", 0.6157, 0.25, 0.883], ["Cl", "4f", 0.0508, 0.0057, 0.7227]], "relaxed_in": "r²SCAN+U+rVV10 (U = 2.3 eV on Co)", "starting_structure": "a calculated one from the Alexandria database"}, "ground_state": {"method": "r²SCAN+U+rVV10", "program": "dft", "energy_above_hull_meV_per_atom": 67, "band_gap_eV": 3.47, "magnetic_order": "antiferromagnetic"}, "run_times": {"this_property": ["HSE06 single point with band energies (14 atoms, 3×3×3 k-mesh, bands at 7 k-points, spin-polarised): 50 s on 16 vCPUs (Intel Xeon)."]}}